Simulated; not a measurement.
{"series": "O K edges: perfect cells of amorphous Ga–Zn oxide (Ga:Zn = 1:1)", "what_changes": "the cell, or the atom", "about": "These values are gathered from the members' own records, and the series may have further members that aren't given here. A pair of members is compared in the methods that have both. The methods disagree on it if two put it in opposite orders, each by more than any stated margin, and it's otherwise too close to tell if one is within that margin. Signs are counted likewise. A percentage is null where the mean size is within the margin. Agreement between methods doesn't show that they're right.", "quantities": [{"quantity": "the edge of an O drawn at random, in eV", "methods_and_checks": ["Plane-wave PAW DFT in VASP 6.6.1, with the potentials In_d, Ga_d_GW, Zn, O and H, at 450 eV, in a periodic amorphous cell of about 72 metal atoms, made self-consistent at the one k-point (¼, ¼, ¼). Each run begins with a rough one in PBEsol, which in a charged cell gives a BRMIX warning, as it starts from neutral atoms. Every run is a single point at a structure that r²SCAN relaxed in our DFT code, in a cell that a learned potential had quenched. The O K edge is the absorption of X-rays by one O's 1s electron, in the dipole approximation, as the mean of three polarisations. The cell is made self-consistent, without spin, with a whole 1s electron or half of one taken from that O and from the cell, in the meta-GGA r²SCAN or LAK. With that density held, the empty levels are found at four special k-points. A line's energy is its level, plus the cost in total energy of the whole hole in the same functional, plus one constant for each method, which puts crystalline ZnO's highest peak at 537.6 eV, the median of seven published spectra, which span 1.1 eV. Lines are Gaussians, 1 eV wide at half height, and there are no vibrations or excitations of a second electron. Everything is for 528 to 548 eV. The edge is where the cross-section first reaches 0.25 Mb, the mean energy is weighted by it, and a peak is a maximum that stands out by 3% of the highest. An initial-state shift is the depth of r²SCAN's 1s level with no hole, less the mean in the perfect cell. The O were drawn at random. In, Ga and Zn count as bonded to O within 2.65, 2.35 and 2.5 Å, and to H within 2.45, 2.2 and 2.25, and H to O within 1.3. At three sites in r²SCAN with a whole hole, a 3×3×3 mesh in place of the four k-points changed the cross-section by 1% on average, and moved the edge and peaks by at most 0.1 eV, though a faint peak can come or go. No larger cell was tried, and no second code has repeated a spectrum. Six measured peaks of crystalline β-Ga₂O₃, In₂O₃ and Mg(OH)₂ were compared with our nearest ones. On the scale that we had fixed beforehand, from the highest peaks of ZnO and MgO, r²SCAN's with a whole hole were 1.0 eV off on average, or 30% of the peaks' spacing, which misses our bar of 15%. That matched different peaks of MgO, so after seeing the spectra we set the scale here on ZnO alone. On it the miss is 0.5 eV (15%) with a whole hole in either functional, which is no fresh test. Half a hole does as well on the oxides, but gives no separate first peak in the hydroxide. The heights weren't checked, and we found no measured spectrum of a film like these or of a defect."], "members": [{"member": "cell 1, O 116 (GaZn3)", "r²SCAN, whole hole": 531.76, "r²SCAN, half a hole": 531.73, "LAK, whole hole": 531.63}, {"member": "cell 1, O 119 (Ga2Zn)", "r²SCAN, whole hole": 532.42, "r²SCAN, half a hole": 532.64, "LAK, whole hole": 532.3}, {"member": "cell 1, O 123 (Ga2Zn)", "r²SCAN, whole hole": 532.55, "r²SCAN, half a hole": 532.71, "LAK, whole hole": 532.46}, {"member": "cell 1, O 130 (GaZn3)", "r²SCAN, whole hole": 532.57, "r²SCAN, half a hole": 532.57, "LAK, whole hole": 532.47}, {"member": "cell 1, O 133 (Ga3)", "r²SCAN, whole hole": 532.46, "r²SCAN, half a hole": 532.7, "LAK, whole hole": 532.42}, {"member": "cell 1, O 134 (Ga2Zn)", "r²SCAN, whole hole": 532.29, "r²SCAN, half a hole": 532.41, "LAK, whole hole": 532.2}, {"member": "cell 1, O 142 (GaZn2)", "r²SCAN, whole hole": 532.28, "r²SCAN, half a hole": 532.37, "LAK, whole hole": 532.2}, {"member": "cell 1, O 96 (Ga2Zn)", "r²SCAN, whole hole": 532.64, "r²SCAN, half a hole": 532.52, "LAK, whole hole": 532.6}, {"member": "cell 2, O 105 (GaZn3)", "r²SCAN, whole hole": 532.42, "r²SCAN, half a hole": 532.3, "LAK, whole hole": 532.32}, {"member": "cell 2, O 106 (Ga3)", "r²SCAN, whole hole": 532.47, "r²SCAN, half a hole": 532.51, "LAK, whole hole": 532.42}, {"member": "cell 2, O 117 (Ga2Zn)", "r²SCAN, whole hole": 532.68, "r²SCAN, half a hole": 532.74, "LAK, whole hole": 532.65}, {"member": "cell 2, O 123 (Ga2Zn)", "r²SCAN, whole hole": 532.26, "r²SCAN, half a hole": 532.22, "LAK, whole hole": 532.17}, {"member": "cell 2, O 130 (Ga2Zn)", "r²SCAN, whole hole": 532.3, "r²SCAN, half a hole": 532.42, "LAK, whole hole": 532.25}, {"member": "cell 2, O 141 (GaZn2)", "r²SCAN, whole hole": 532.12, "r²SCAN, half a hole": 532.04, "LAK, whole hole": 532.02}, {"member": "cell 2, O 147 (GaZn2)", "r²SCAN, whole hole": 532.09, "r²SCAN, half a hole": 532.01, "LAK, whole hole": 532.03}, {"member": "cell 2, O 73 (Zn4)", "r²SCAN, whole hole": 532.18, "r²SCAN, half a hole": 532.05, "LAK, whole hole": 532.13}, {"member": "cell 3, O 102 (GaZn2)", "r²SCAN, whole hole": 532.22, "r²SCAN, half a hole": 532.16, "LAK, whole hole": 532.1}, {"member": "cell 3, O 110 (Ga2Zn2)", "r²SCAN, whole hole": 533.22, "r²SCAN, half a hole": 533.23, "LAK, whole hole": 533.16}, {"member": "cell 3, O 122 (Ga2Zn)", "r²SCAN, whole hole": 532.85, "r²SCAN, half a hole": 532.99, "LAK, whole hole": 532.81}, {"member": "cell 3, O 129 (Ga2Zn)", "r²SCAN, whole hole": 532.42, "r²SCAN, half a hole": 532.48, "LAK, whole hole": 532.4}, {"member": "cell 3, O 136 (GaZn2)", "r²SCAN, whole hole": 532.3, "r²SCAN, half a hole": 532.17, "LAK, whole hole": 532.22}, {"member": "cell 3, O 141 (Ga2Zn)", "r²SCAN, whole hole": 532.54, "r²SCAN, half a hole": 532.56, "LAK, whole hole": 532.46}, {"member": "cell 3, O 72 (Ga2Zn)", "r²SCAN, whole hole": 532.69, "r²SCAN, half a hole": 532.81, "LAK, whole hole": 532.63}, {"member": "cell 3, O 89 (GaZn3)", "r²SCAN, whole hole": 532.25, "r²SCAN, half a hole": 532.3, "LAK, whole hole": 532.2}, {"member": "cell 4, O 102 (Ga2Zn2)", "r²SCAN, whole hole": 532.1, "r²SCAN, half a hole": 532.03, "LAK, whole hole": 532.07}, {"member": "cell 4, O 106 (GaZn2)", "r²SCAN, whole hole": 532.48, "r²SCAN, half a hole": 532.51, "LAK, whole hole": 532.36}, {"member": "cell 4, O 121 (Ga2Zn)", "r²SCAN, whole hole": 532.59, "r²SCAN, half a hole": 532.58, "LAK, whole hole": 532.54}, {"member": "cell 4, O 123 (GaZn3)", "r²SCAN, whole hole": 532.34, "r²SCAN, half a hole": 532.23, "LAK, whole hole": 532.23}, {"member": "cell 4, O 136 (Ga2Zn)", "r²SCAN, whole hole": 532.81, "r²SCAN, half a hole": 532.89, "LAK, whole hole": 532.81}, {"member": "cell 4, O 142 (Ga2Zn2)", "r²SCAN, whole hole": 532.45, "r²SCAN, half a hole": 532.38, "LAK, whole hole": 532.34}, {"member": "cell 4, O 154 (GaZn2)", "r²SCAN, whole hole": 531.99, "r²SCAN, half a hole": 532.0, "LAK, whole hole": 531.89}, {"member": "cell 4, O 74 (Ga3)", "r²SCAN, whole hole": 532.98, "r²SCAN, half a hole": 533.08, "LAK, whole hole": 532.97}, {"member": "cell 5, O 115 (Ga2Zn)", "r²SCAN, whole hole": 532.78, "r²SCAN, half a hole": 532.89, "LAK, whole hole": 532.67}, {"member": "cell 5, O 118 (Ga3Zn)", "r²SCAN, whole hole": 532.73, "r²SCAN, half a hole": 532.7, "LAK, whole hole": 532.62}, {"member": "cell 5, O 128 (Ga2Zn)", "r²SCAN, whole hole": 532.62, "r²SCAN, half a hole": 532.69, "LAK, whole hole": 532.57}, {"member": "cell 5, O 144 (Ga2Zn)", "r²SCAN, whole hole": 531.73, "r²SCAN, half a hole": 531.78, "LAK, whole hole": 531.65}, {"member": "cell 5, O 145 (Ga2Zn)", "r²SCAN, whole hole": 532.94, "r²SCAN, half a hole": 533.05, "LAK, whole hole": 532.87}, {"member": "cell 5, O 154 (Ga2Zn)", "r²SCAN, whole hole": 532.91, "r²SCAN, half a hole": 533.01, "LAK, whole hole": 532.9}, {"member": "cell 5, O 91 (Ga2Zn2)", "r²SCAN, whole hole": 533.13, "r²SCAN, half a hole": 533.16, "LAK, whole hole": 533.05}, {"member": "cell 5, O 93 (Zn3)", "r²SCAN, whole hole": 531.66, "r²SCAN, half a hole": 531.51, "LAK, whole hole": 531.54}, {"member": "cell 6, O 104 (Ga2Zn)", "r²SCAN, whole hole": 532.38, "r²SCAN, half a hole": 532.38, "LAK, whole hole": 532.25}, {"member": "cell 6, O 116 (Ga2Zn)", "r²SCAN, whole hole": 531.89, "r²SCAN, half a hole": 532.02, "LAK, whole hole": 531.84}, {"member": "cell 6, O 125 (Ga2Zn)", "r²SCAN, whole hole": 532.85, "r²SCAN, half a hole": 532.87, "LAK, whole hole": 532.74}, {"member": "cell 6, O 155 (Ga2Zn)", "r²SCAN, whole hole": 532.9, "r²SCAN, half a hole": 532.97, "LAK, whole hole": 532.83}, {"member": "cell 6, O 74 (Ga3)", "r²SCAN, whole hole": 532.95, "r²SCAN, half a hole": 533.04, "LAK, whole hole": 532.93}, {"member": "cell 6, O 95 (Ga2Zn)", "r²SCAN, whole hole": 532.72, "r²SCAN, half a hole": 532.77, "LAK, whole hole": 532.66}, {"member": "cell 6, O 97 (GaZn2)", "r²SCAN, whole hole": 532.32, "r²SCAN, half a hole": 532.34, "LAK, whole hole": 532.28}, {"member": "cell 6, O 98 (GaZn2)", "r²SCAN, whole hole": 532.13, "r²SCAN, half a hole": 532.14, "LAK, whole hole": 532.01}, {"member": "cell 7, O 111 (GaZn2)", "r²SCAN, whole hole": 532.23, "r²SCAN, half a hole": 532.19, "LAK, whole hole": 532.12}, {"member": "cell 7, O 119 (Ga3)", "r²SCAN, whole hole": 533.0, "r²SCAN, half a hole": 533.11, "LAK, whole hole": 532.87}, {"member": "cell 7, O 128 (Ga2Zn)", "r²SCAN, whole hole": 532.21, "r²SCAN, half a hole": 532.2, "LAK, whole hole": 532.12}, {"member": "cell 7, O 147 (GaZn3)", "r²SCAN, whole hole": 532.4, "r²SCAN, half a hole": 532.38, "LAK, whole hole": 532.23}, {"member": "cell 7, O 151 (Ga2Zn2)", "r²SCAN, whole hole": 532.26, "r²SCAN, half a hole": 532.26, "LAK, whole hole": 532.2}, {"member": "cell 7, O 156 (Ga2Zn)", "r²SCAN, whole hole": 532.63, "r²SCAN, half a hole": 532.75, "LAK, whole hole": 532.54}, {"member": "cell 7, O 85 (GaZn3)", "r²SCAN, whole hole": 532.83, "r²SCAN, half a hole": 532.8, "LAK, whole hole": 532.73}, {"member": "cell 7, O 91 (GaZn2)", "r²SCAN, whole hole": 531.98, "r²SCAN, half a hole": 532.0, "LAK, whole hole": 531.89}, {"member": "cell 8, O 100 (GaZn3)", "r²SCAN, whole hole": 532.55, "r²SCAN, half a hole": 532.52, "LAK, whole hole": 532.45}, {"member": "cell 8, O 127 (GaZn3)", "r²SCAN, whole hole": 532.59, "r²SCAN, half a hole": 532.63, "LAK, whole hole": 532.51}, {"member": "cell 8, O 133 (GaZn3)", "r²SCAN, whole hole": 532.36, "r²SCAN, half a hole": 532.3, "LAK, whole hole": 532.28}, {"member": "cell 8, O 139 (Ga2Zn)", "r²SCAN, whole hole": 532.65, "r²SCAN, half a hole": 532.64, "LAK, whole hole": 532.58}, {"member": "cell 8, O 146 (GaZn3)", "r²SCAN, whole hole": 532.68, "r²SCAN, half a hole": 532.63, "LAK, whole hole": 532.53}, {"member": "cell 8, O 158 (GaZn2)", "r²SCAN, whole hole": 532.33, "r²SCAN, half a hole": 532.21, "LAK, whole hole": 532.22}, {"member": "cell 8, O 73 (Ga2Zn)", "r²SCAN, whole hole": 532.59, "r²SCAN, half a hole": 532.65, "LAK, whole hole": 532.5}, {"member": "cell 8, O 77 (GaZn3)", "r²SCAN, whole hole": 532.7, "r²SCAN, half a hole": 532.69, "LAK, whole hole": 532.58}], "agreement": {"margin": 0.1, "all methods": {"on_each_member's_sign": {"agree": 64, "disagree": 0}, "on_each_pair's_order": {"agree": 1531, "disagree": 9, "too_close_to_tell": 476}}, "r²SCAN, half a hole against r²SCAN, whole hole": {"on_each_member's_sign": {"agree": 64, "disagree": 0}, "on_each_pair's_order": {"agree": 1571, "disagree": 7, "too_close_to_tell": 438}, "mean_difference": 0.0198, "mean_absolute_difference_as_percent_of_the_mean_size": 0.0, "mean_absolute_difference_in_changes_between_members_as_percent_of_their_mean_size": 25.6}, "LAK, whole hole against r²SCAN, whole hole": {"on_each_member's_sign": {"agree": 64, "disagree": 0}, "on_each_pair's_order": {"agree": 1614, "disagree": 0, "too_close_to_tell": 402}, "mean_difference": -0.0802, "mean_absolute_difference_as_percent_of_the_mean_size": 0.0, "mean_absolute_difference_in_changes_between_members_as_percent_of_their_mean_size": 10.8}}}, {"quantity": "the mean energy of an O drawn at random, in eV", "methods_and_checks": ["Plane-wave PAW DFT in VASP 6.6.1, with the potentials In_d, Ga_d_GW, Zn, O and H, at 450 eV, in a periodic amorphous cell of about 72 metal atoms, made self-consistent at the one k-point (¼, ¼, ¼). Each run begins with a rough one in PBEsol, which in a charged cell gives a BRMIX warning, as it starts from neutral atoms. Every run is a single point at a structure that r²SCAN relaxed in our DFT code, in a cell that a learned potential had quenched. The O K edge is the absorption of X-rays by one O's 1s electron, in the dipole approximation, as the mean of three polarisations. The cell is made self-consistent, without spin, with a whole 1s electron or half of one taken from that O and from the cell, in the meta-GGA r²SCAN or LAK. With that density held, the empty levels are found at four special k-points. A line's energy is its level, plus the cost in total energy of the whole hole in the same functional, plus one constant for each method, which puts crystalline ZnO's highest peak at 537.6 eV, the median of seven published spectra, which span 1.1 eV. Lines are Gaussians, 1 eV wide at half height, and there are no vibrations or excitations of a second electron. Everything is for 528 to 548 eV. The edge is where the cross-section first reaches 0.25 Mb, the mean energy is weighted by it, and a peak is a maximum that stands out by 3% of the highest. An initial-state shift is the depth of r²SCAN's 1s level with no hole, less the mean in the perfect cell. The O were drawn at random. In, Ga and Zn count as bonded to O within 2.65, 2.35 and 2.5 Å, and to H within 2.45, 2.2 and 2.25, and H to O within 1.3. At three sites in r²SCAN with a whole hole, a 3×3×3 mesh in place of the four k-points changed the cross-section by 1% on average, and moved the edge and peaks by at most 0.1 eV, though a faint peak can come or go. No larger cell was tried, and no second code has repeated a spectrum. Six measured peaks of crystalline β-Ga₂O₃, In₂O₃ and Mg(OH)₂ were compared with our nearest ones. On the scale that we had fixed beforehand, from the highest peaks of ZnO and MgO, r²SCAN's with a whole hole were 1.0 eV off on average, or 30% of the peaks' spacing, which misses our bar of 15%. That matched different peaks of MgO, so after seeing the spectra we set the scale here on ZnO alone. On it the miss is 0.5 eV (15%) with a whole hole in either functional, which is no fresh test. Half a hole does as well on the oxides, but gives no separate first peak in the hydroxide. The heights weren't checked, and we found no measured spectrum of a film like these or of a defect."], "members": [{"member": "cell 1, O 116 (GaZn3)", "r²SCAN, whole hole": 538.42, "r²SCAN, half a hole": 538.66, "LAK, whole hole": 538.39}, {"member": "cell 1, O 119 (Ga2Zn)", "r²SCAN, whole hole": 538.95, "r²SCAN, half a hole": 539.35, "LAK, whole hole": 538.9}, {"member": "cell 1, O 123 (Ga2Zn)", "r²SCAN, whole hole": 538.7, "r²SCAN, half a hole": 539.15, "LAK, whole hole": 538.64}, {"member": "cell 1, O 130 (GaZn3)", "r²SCAN, whole hole": 538.56, "r²SCAN, half a hole": 538.92, "LAK, whole hole": 538.52}, {"member": "cell 1, O 133 (Ga3)", "r²SCAN, whole hole": 539.11, "r²SCAN, half a hole": 539.44, "LAK, whole hole": 539.11}, {"member": "cell 1, O 134 (Ga2Zn)", "r²SCAN, whole hole": 538.76, "r²SCAN, half a hole": 539.09, "LAK, whole hole": 538.7}, {"member": "cell 1, O 142 (GaZn2)", "r²SCAN, whole hole": 538.5, "r²SCAN, half a hole": 538.87, "LAK, whole hole": 538.45}, {"member": "cell 1, O 96 (Ga2Zn)", "r²SCAN, whole hole": 538.76, "r²SCAN, half a hole": 539.21, "LAK, whole hole": 538.75}, {"member": "cell 2, O 105 (GaZn3)", "r²SCAN, whole hole": 538.9, "r²SCAN, half a hole": 539.21, "LAK, whole hole": 538.86}, {"member": "cell 2, O 106 (Ga3)", "r²SCAN, whole hole": 538.84, "r²SCAN, half a hole": 539.18, "LAK, whole hole": 538.82}, {"member": "cell 2, O 117 (Ga2Zn)", "r²SCAN, whole hole": 538.52, "r²SCAN, half a hole": 538.95, "LAK, whole hole": 538.48}, {"member": "cell 2, O 123 (Ga2Zn)", "r²SCAN, whole hole": 539.29, "r²SCAN, half a hole": 539.6, "LAK, whole hole": 539.24}, {"member": "cell 2, O 130 (Ga2Zn)", "r²SCAN, whole hole": 538.8, "r²SCAN, half a hole": 539.22, "LAK, whole hole": 538.76}, {"member": "cell 2, O 141 (GaZn2)", "r²SCAN, whole hole": 538.77, "r²SCAN, half a hole": 539.12, "LAK, whole hole": 538.7}, {"member": "cell 2, O 147 (GaZn2)", "r²SCAN, whole hole": 538.64, "r²SCAN, half a hole": 539.01, "LAK, whole hole": 538.57}, {"member": "cell 2, O 73 (Zn4)", "r²SCAN, whole hole": 538.36, "r²SCAN, half a hole": 538.66, "LAK, whole hole": 538.3}, {"member": "cell 3, O 102 (GaZn2)", "r²SCAN, whole hole": 538.76, "r²SCAN, half a hole": 539.17, "LAK, whole hole": 538.65}, {"member": "cell 3, O 110 (Ga2Zn2)", "r²SCAN, whole hole": 538.58, "r²SCAN, half a hole": 539.04, "LAK, whole hole": 538.56}, {"member": "cell 3, O 122 (Ga2Zn)", "r²SCAN, whole hole": 538.67, "r²SCAN, half a hole": 539.2, "LAK, whole hole": 538.62}, {"member": "cell 3, O 129 (Ga2Zn)", "r²SCAN, whole hole": 538.82, "r²SCAN, half a hole": 539.28, "LAK, whole hole": 538.78}, {"member": "cell 3, O 136 (GaZn2)", "r²SCAN, whole hole": 538.63, "r²SCAN, half a hole": 539.05, "LAK, whole hole": 538.56}, {"member": "cell 3, O 141 (Ga2Zn)", "r²SCAN, whole hole": 539.2, "r²SCAN, half a hole": 539.66, "LAK, whole hole": 539.15}, {"member": "cell 3, O 72 (Ga2Zn)", "r²SCAN, whole hole": 538.69, "r²SCAN, half a hole": 539.18, "LAK, whole hole": 538.68}, {"member": "cell 3, O 89 (GaZn3)", "r²SCAN, whole hole": 538.4, "r²SCAN, half a hole": 538.83, "LAK, whole hole": 538.39}, {"member": "cell 4, O 102 (Ga2Zn2)", "r²SCAN, whole hole": 538.91, "r²SCAN, half a hole": 539.28, "LAK, whole hole": 538.93}, {"member": "cell 4, O 106 (GaZn2)", "r²SCAN, whole hole": 538.64, "r²SCAN, half a hole": 539.01, "LAK, whole hole": 538.55}, {"member": "cell 4, O 121 (Ga2Zn)", "r²SCAN, whole hole": 539.03, "r²SCAN, half a hole": 539.48, "LAK, whole hole": 539.02}, {"member": "cell 4, O 123 (GaZn3)", "r²SCAN, whole hole": 538.78, "r²SCAN, half a hole": 539.08, "LAK, whole hole": 538.73}, {"member": "cell 4, O 136 (Ga2Zn)", "r²SCAN, whole hole": 538.98, "r²SCAN, half a hole": 539.42, "LAK, whole hole": 538.94}, {"member": "cell 4, O 142 (Ga2Zn2)", "r²SCAN, whole hole": 538.66, "r²SCAN, half a hole": 539.1, "LAK, whole hole": 538.62}, {"member": "cell 4, O 154 (GaZn2)", "r²SCAN, whole hole": 538.57, "r²SCAN, half a hole": 538.91, "LAK, whole hole": 538.49}, {"member": "cell 4, O 74 (Ga3)", "r²SCAN, whole hole": 538.74, "r²SCAN, half a hole": 539.19, "LAK, whole hole": 538.73}, {"member": "cell 5, O 115 (Ga2Zn)", "r²SCAN, whole hole": 538.98, "r²SCAN, half a hole": 539.44, "LAK, whole hole": 538.93}, {"member": "cell 5, O 118 (Ga3Zn)", "r²SCAN, whole hole": 538.82, "r²SCAN, half a hole": 539.21, "LAK, whole hole": 538.8}, {"member": "cell 5, O 128 (Ga2Zn)", "r²SCAN, whole hole": 539.02, "r²SCAN, half a hole": 539.44, "LAK, whole hole": 538.98}, {"member": "cell 5, O 144 (Ga2Zn)", "r²SCAN, whole hole": 538.88, "r²SCAN, half a hole": 539.25, "LAK, whole hole": 538.88}, {"member": "cell 5, O 145 (Ga2Zn)", "r²SCAN, whole hole": 538.71, "r²SCAN, half a hole": 539.23, "LAK, whole hole": 538.67}, {"member": "cell 5, O 154 (Ga2Zn)", "r²SCAN, whole hole": 538.7, "r²SCAN, half a hole": 539.23, "LAK, whole hole": 538.65}, {"member": "cell 5, O 91 (Ga2Zn2)", "r²SCAN, whole hole": 538.56, "r²SCAN, half a hole": 538.96, "LAK, whole hole": 538.51}, {"member": "cell 5, O 93 (Zn3)", "r²SCAN, whole hole": 538.44, "r²SCAN, half a hole": 538.59, "LAK, whole hole": 538.38}, {"member": "cell 6, O 104 (Ga2Zn)", "r²SCAN, whole hole": 538.83, "r²SCAN, half a hole": 539.25, "LAK, whole hole": 538.82}, {"member": "cell 6, O 116 (Ga2Zn)", "r²SCAN, whole hole": 538.58, "r²SCAN, half a hole": 538.93, "LAK, whole hole": 538.54}, {"member": "cell 6, O 125 (Ga2Zn)", "r²SCAN, whole hole": 538.83, "r²SCAN, half a hole": 539.23, "LAK, whole hole": 538.78}, {"member": "cell 6, O 155 (Ga2Zn)", "r²SCAN, whole hole": 538.66, "r²SCAN, half a hole": 539.14, "LAK, whole hole": 538.61}, {"member": "cell 6, O 74 (Ga3)", "r²SCAN, whole hole": 538.63, "r²SCAN, half a hole": 539.08, "LAK, whole hole": 538.6}, {"member": "cell 6, O 95 (Ga2Zn)", "r²SCAN, whole hole": 538.39, "r²SCAN, half a hole": 538.78, "LAK, whole hole": 538.36}, {"member": "cell 6, O 97 (GaZn2)", "r²SCAN, whole hole": 538.59, "r²SCAN, half a hole": 538.9, "LAK, whole hole": 538.55}, {"member": "cell 6, O 98 (GaZn2)", "r²SCAN, whole hole": 538.73, "r²SCAN, half a hole": 539.11, "LAK, whole hole": 538.65}, {"member": "cell 7, O 111 (GaZn2)", "r²SCAN, whole hole": 538.52, "r²SCAN, half a hole": 538.83, "LAK, whole hole": 538.49}, {"member": "cell 7, O 119 (Ga3)", "r²SCAN, whole hole": 538.7, "r²SCAN, half a hole": 539.19, "LAK, whole hole": 538.65}, {"member": "cell 7, O 128 (Ga2Zn)", "r²SCAN, whole hole": 538.5, "r²SCAN, half a hole": 538.81, "LAK, whole hole": 538.44}, {"member": "cell 7, O 147 (GaZn3)", "r²SCAN, whole hole": 538.74, "r²SCAN, half a hole": 539.12, "LAK, whole hole": 538.69}, {"member": "cell 7, O 151 (Ga2Zn2)", "r²SCAN, whole hole": 539.07, "r²SCAN, half a hole": 539.43, "LAK, whole hole": 539.06}, {"member": "cell 7, O 156 (Ga2Zn)", "r²SCAN, whole hole": 538.79, "r²SCAN, half a hole": 539.17, "LAK, whole hole": 538.74}, {"member": "cell 7, O 85 (GaZn3)", "r²SCAN, whole hole": 538.47, "r²SCAN, half a hole": 538.89, "LAK, whole hole": 538.41}, {"member": "cell 7, O 91 (GaZn2)", "r²SCAN, whole hole": 538.48, "r²SCAN, half a hole": 538.83, "LAK, whole hole": 538.4}, {"member": "cell 8, O 100 (GaZn3)", "r²SCAN, whole hole": 538.55, "r²SCAN, half a hole": 538.88, "LAK, whole hole": 538.47}, {"member": "cell 8, O 127 (GaZn3)", "r²SCAN, whole hole": 538.58, "r²SCAN, half a hole": 538.97, "LAK, whole hole": 538.52}, {"member": "cell 8, O 133 (GaZn3)", "r²SCAN, whole hole": 538.2, "r²SCAN, half a hole": 538.48, "LAK, whole hole": 538.15}, {"member": "cell 8, O 139 (Ga2Zn)", "r²SCAN, whole hole": 538.44, "r²SCAN, half a hole": 538.86, "LAK, whole hole": 538.39}, {"member": "cell 8, O 146 (GaZn3)", "r²SCAN, whole hole": 538.58, "r²SCAN, half a hole": 538.95, "LAK, whole hole": 538.53}, {"member": "cell 8, O 158 (GaZn2)", "r²SCAN, whole hole": 538.95, "r²SCAN, half a hole": 539.34, "LAK, whole hole": 538.9}, {"member": "cell 8, O 73 (Ga2Zn)", "r²SCAN, whole hole": 538.58, "r²SCAN, half a hole": 538.97, "LAK, whole hole": 538.53}, {"member": "cell 8, O 77 (GaZn3)", "r²SCAN, whole hole": 538.47, "r²SCAN, half a hole": 538.8, "LAK, whole hole": 538.41}], "agreement": {"margin": 0.1, "all methods": {"on_each_member's_sign": {"agree": 64, "disagree": 0}, "on_each_pair's_order": {"agree": 1315, "disagree": 1, "too_close_to_tell": 700}}, "r²SCAN, half a hole against r²SCAN, whole hole": {"on_each_member's_sign": {"agree": 64, "disagree": 0}, "on_each_pair's_order": {"agree": 1346, "disagree": 1, "too_close_to_tell": 669}, "mean_difference": 0.389, "mean_absolute_difference_as_percent_of_the_mean_size": 0.1, "mean_absolute_difference_in_changes_between_members_as_percent_of_their_mean_size": 32.1}, "LAK, whole hole against r²SCAN, whole hole": {"on_each_member's_sign": {"agree": 64, "disagree": 0}, "on_each_pair's_order": {"agree": 1426, "disagree": 0, "too_close_to_tell": 590}, "mean_difference": -0.0442, "mean_absolute_difference_as_percent_of_the_mean_size": 0.0, "mean_absolute_difference_in_changes_between_members_as_percent_of_their_mean_size": 10.7}}}]}